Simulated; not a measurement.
{"formula": "K3BaAc2O6", "space_group": "C2/m", "property": "plasma frequency and Fermi velocity", "method": {"name": "r²SCAN", "program": "The DFT code and BoltzTraP2 26.3.1", "known_error": "In our tests on 28 metals, its plasma frequencies missed the measured ones by 13% in the median and were mostly too high, most of all in the magnets Fe and FeSn, at 1.7 and 2.6 times the measured."}, "notes": ["BoltzTraP2 interpolated the bands from 654 irreducible k-points. The sums over the Fermi surface are at 300 K, without spin–orbit coupling. The plasma frequency is Drude's, unscreened. All electrons are taken to have one mean free path λ, which isn't calculated. Correlations that make electrons heavier are left out.", "These are the figures of the magnetic order that is given, and can change much with that order.", "The remaining notes are on the crystal's structure and ground state.", "r²SCAN can give a metal moments that are too large, or that the real one lacks, and can choose the wrong order."], "caution": "The crystal's structure or ground state is in some doubt; see the notes after the results.", "structure": {"cell": {"a": 6.64, "b": 11.705, "c": 6.623, "beta": 108.57}, "sites": [["K", "2a", 0, 0, 0], ["K", "4g", 0, 0.3358, 0], ["Ba", "2d", 0, 0.5, 0.5], ["Ac", "4h", 0, 0.1646, 0.5], ["O", "4i", 0.2146, 0, 0.7049], ["O", "8j", 0.2515, 0.3235, 0.7055]], "relaxed_in": "r²SCAN", "starting_structure": "a calculated one from the Alexandria database"}, "values": {"plasma_frequency_eV": 0.75, "rms_fermi_velocity_1e5_m_per_s": 0.84, "resistivity_times_mean_free_path_1e-16_ohm_m2": 82.7, "lowest_plasma_frequency_eV": 0.39, "highest_plasma_frequency_eV": 1.16, "resistivity_times_mean_free_path_along_best_axis_1e-16_ohm_m2": 37.8, "resistivity_times_mean_free_path_along_worst_axis_1e-16_ohm_m2": 246, "spin_polarisation_of_current_percent": -100}, "ground_state": {"method": "r²SCAN", "program": "dft", "energy_above_hull_meV_per_atom": 49, "magnetic_order": "ferromagnetic", "kind_of_order_is_decided_in_this_method": false}, "notes_on_the_results": {"notes": ["The plasma frequency is 1.16 eV at 19° from a, 0.41 at 19° from the normal to the ab plane and 0.39 along b, with a root mean square of 0.75.", "The resistivity times λ is 37.8 × 10⁻¹⁶ Ω m² at 14° from [10−1], 174 at 14° from [101] and 246 along b, with a harmonic mean of 82.7.", "The mean plasma frequency is 0.01 eV for the majority spin and 0.75 eV for the minority spin, which add in squares. In these sums the two spins have 0.00 and 0.61 states per eV and atom. With one relaxation time, the current's spin polarisation is 100%, in favour of the minority spin.", "The remaining notes are on the crystal's structure and ground state.", "The magnetic order is undecided, since the lowest states are too close to rank with confidence.", "The ground state's Fermi level lies about 0.3 eV below a gap of about 3.7 eV, with 1 hole between them for every 12 atoms. The crystal's carriers and moments are those of holes in its anions' p bands. A functional without exact exchange spreads such holes too far, and so can a hybrid on the same symmetric structure. A real crystal would probably trap them, on single anions or in bonds between two, and not be a magnetic metal."]}, "run_times": {"this_property": ["r²SCAN single point with band energies, 5 runs (12 atoms, 480 k-points, spin-polarised): from 2.0 min (bands at 94 k-points) to 3.2 min (bands at 320 k-points) on 16 vCPUs (Intel Xeon), summing to 14 min.", "BoltzTraP2, band interpolation and Boltzmann transport, 3 runs (12 atoms): from 4 s (10 bands, 94 irreducible k-points) to 5 s (11 bands, 654 irreducible k-points) on 4 vCPUs (AMD EPYC), summing to 13 s.", "Together these used 3.7 vCPU-hours."]}}